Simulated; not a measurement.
{"step": "AlH(Cp)* → Al(Cp)* + H*", "abbreviations": {"Cp": "cyclopentadienyl, C5H5"}, "face": "D0₂₃-ZrAl₃(110)", "about": "Part of a network of reactions for the thermal atomic layer deposition of ZrAl3 on itself. The slab was cut from the crystal at rev-vdW-DF2's lattice (a = 4.007, c = 17.296 Å), and is 8.6 Å thick, with its lowest 57% of atoms held and Al outermost. In rev-vdW-DF2 it had the lowest surface energy of 26 endings of 5 low-index faces that aren't polar, each in its smallest cell, at chemical potentials midway between those of the film's equilibria with its two neighbouring solids. In rev-vdW-DF2's tests of this slab with Cl, CO and an adatom, a finer k-mesh than the energies' moved an energy of adsorption by up to 0.03 eV (1.9%), a wider cell (where the site was the same) by 0.01 eV (0.7%), and more held layers by 0.05 eV (3.6%), where the percentages are of those energies' mean size. The film is taken to be this form of the crystal, though it may grow in another, or be amorphous.", "method": "Plane-wave PAW DFT in our DFT code. rev-vdW-DF2 made the structures and vibrations, from starts that learned potentials proposed, and r²SCAN+rVV10, optB88-vdW and RPBE are single points on those structures. optB88-vdW is close kin to rev-vdW-DF2, so their agreement shows little, and RPBE has no dispersion, so it binds large fragments too weakly. A star marks what is adsorbed. Each fragment is alone in its cell on a clean face, where a film that grows is crowded and rough. Energies are electronic, with no zero-point energy unless they say so. The slab is Al66Zr18, with its lowest 48 atoms held, in a cell of 1.47 nm² by 25 Å, with a dipole correction. Its k-mesh is 2×2 shifted for structures and 3×3 shifted for energies, which are extrapolated from a Gaussian smearing of 0.2 eV. Each energy had a search for lower electronic states. rev-vdW-DF2's also tested for a magnet, and the other methods have spin only where it found one. Wavenumbers are with the slab held still, so by the reduced mass the stretch of a bond to one of its atoms is too low, by up to about half where that atom is much the lighter. Reactants and products are each at their lowest found, and apart, from runs that aren't among those timed here. Atoms count as bonded within 1.22 times the sum of their covalent radii plus 0.1 Å, and hollows of different stacking aren't told apart.", "search": "The learned potential PET-MAD began 18 scans and 40 guesses with the bonds half made, and refined the lowest, which it also tried at 24 other places. Another learned potential climbed from 32 copies of the lowest tops. DFT tried 4 of the lowest paths, and a lower one may exist. Moves between sites and conformers are taken to be faster than the step. One calculator jumped between all these structures, which is the likely cause of any warning on its trajectory's energy.", "known_errors": ["Against 15 barriers of small molecules on Ru, Rh, Ir and NiAl, derived from measurements (three are those of functionals that match molecular beams, one of them RPBE), the mean absolute error was 0.41 eV (46% of the mean size) in rev-vdW-DF2, 0.50 (55%) in r²SCAN+rVV10, 0.35 (39%) in optB88-vdW and 0.16 (18%) in RPBE. On average rev-vdW-DF2 put the 7 from the gas 0.56 eV (77%) too low, the 5 splittings on the surface 0.29 eV (31%) too low and the 3 recombinations 0.28 eV (22%) too high. In rev-vdW-DF2, 29 differences between them of over 0.2 eV (0.87 on average) were 58% off, and 86% had the right sign. So rev-vdW-DF2 missed our pass mark (0.2 eV and 25%, with differences under 50% off and 85% right in sign). RPBE met it. Trends between faces are barely tested. No measured case had a halogen, a precursor or a large ligand, or was on Mo or a silicide.", "In all 26 whole reactions that were checked against tabulated enthalpies (of metal halides, carbonyls and RuO₄), all four methods put the way from the gaseous precursor to the film too far uphill, by a mean 1.6 to 1.9 eV a molecule (47% to 57% of the mean size). Their spread doesn't show this error, and how it's shared among the steps is unknown.", "A random 162 steps were searched again on PET-MAD alone, about three times as hard and from another seed. In rev-vdW-DF2 its top was over 0.1 eV lower (about 14% of a typical barrier) in 24, and that much higher in 11. Only 10 of the lower ones were converged saddles that lead to the products, and those were at most 0.5 eV lower.", "As a test of the program alone, VASP made r²SCAN+rVV10 single points on the same structures for 1099 steps of smaller fragments without spin. Its barriers differed from our DFT code's by a mean 0.004 eV (0.6% of their mean size), and by at most 0.03."], "outcome": "The top is a saddle that was converged on DFT's forces, with a negative curvature along its mode. DFT relaxations from its two sides gave the structures before and after it. Those could stop at 0.05 eV/Å, so either may be a shelf and no true minimum.", "top_above_the_reactants_eV": {"rev-vdW-DF2": 0.19, "r²SCAN+rVV10": 0.16, "optB88-vdW": 0.19, "RPBE": 0.09, "range": "0.10 eV, 63% of their mean size (0.03 eV without RPBE)"}, "reaction_energy_eV": {"rev-vdW-DF2": 0.05, "r²SCAN+rVV10": -0.01, "optB88-vdW": 0.09, "RPBE": -0.1, "range": "0.19 eV, of values near zero (0.10 eV without RPBE)", "signs": "differ, but only by RPBE's"}, "rates": {"about": "By transition-state theory, at kT/h over the highest in free energy of the top and the two sides, with no tunnelling, diffusion or count of equivalent paths. Where two fragments meet, a constant is per site, and is to be multiplied by both coverages. The adsorbate's atoms vibrate harmonically on a rigid slab, with imaginary modes and those under 50 cm⁻¹ raised to that, which understates the entropy of what is loosely bound.", "°C": [200, 300, 400], "forward": {"rev-vdW-DF2_zero_point_change_to_the_top_eV": -0.02, "rev-vdW-DF2_prefactor_over_the_top_at_300_°C_per_s": "8.3e+12", "log10_rate_constant_per_s": {"rev-vdW-DF2": [11.1, 11.4, 11.7], "r²SCAN+rVV10": [11.3, 11.6, 11.8], "optB88-vdW": [11.0, 11.4, 11.7], "RPBE": [12.1, 12.3, 12.4], "range": [1.1, 0.9, 0.7], "range_without_RPBE": [0.3, 0.2, 0.1]}}, "backward": {"rev-vdW-DF2_zero_point_change_to_the_top_eV": -0.02, "rev-vdW-DF2_prefactor_over_the_top_at_300_°C_per_s": "5.9e+12", "log10_rate_constant_per_s": {"rev-vdW-DF2": [11.4, 11.7, 11.9], "r²SCAN+rVV10": [11.1, 11.4, 11.6], "optB88-vdW": [11.9, 12.1, 12.2], "RPBE": [10.9, 11.3, 11.5], "range": [1.0, 0.8, 0.7], "range_without_RPBE": [0.8, 0.7, 0.6]}}}, "in_rev-vdW-DF2": {"apart": {"AlH(Cp)*": "Al to 3 Al and 1 Zr; H to 1 Al", "Al(Cp)*": "Al to 4 Al and 1 Zr", "H*": "H to 2 Al"}, "along_the_path": {"before": {"eV_against_the_top_on_the_structures_mesh": -0.18, "parting_Al1–H12_Å": 1.82, "bonded": "Al to 3 Al and 1 Zr; H to 1 Al"}, "top": {"eV_against_the_top_on_the_structures_mesh": 0.0, "parting_Al1–H12_Å": 2.5, "bonded": "Al to 4 Al and 1 Zr; H to 1 Al"}, "after": {"eV_against_the_top_on_the_structures_mesh": -0.02, "parting_Al1–H12_Å": 3.06, "bonded": "Al to 4 Al and 1 Zr; H to 1 Al"}}, "at_the_top": {"bonds_to_the_slab_Å": {"Al1–Zr(s)": [2.72], "Al1–Al(s)": [2.88, 3.02, 3.02, 3.05], "H12–Al(s)": [1.64]}, "own_bonds_Å": {"Al1–C2": 2.2, "Al1–C4": 2.45, "C2–C4": 1.42, "C4–C6": 1.42, "Al1–C8": 2.4, "C6–C8": 1.42, "Al1–C10": 2.17, "C2–C10": 1.44, "C8–C10": 1.43}, "bader_charge_e": -0.67, "bader_charges_e": {"Al1": 0.82, "C2": -0.28, "C4": -0.15, "C6": -0.14, "C8": -0.17, "C10": -0.3}, "work_function_eV": {"clean": 4.21, "with_it": 3.92}, "d_band_centre_of_the_bonded_atoms_when_clean_eV": 1.24, "largest_move_of_a_slab_atom_Å": 0.19, "wavenumbers_cm-1": "108i 32 45 54 122 132 162 201 371 434 443 587 598 773 778 806 831 835 868 883 995 1000 1049 1051 1111 1241 1331 1342 1415 1417 1658 3110 3125 3132 3138 3152", "structure_Å": "Al1 0.00 0.00 1.26; C2 0.24 0.72 3.33; H3 1.21 1.13 3.58; C4 -0.93 1.47 3.00; H5 -0.98 2.55 2.90; C6 -1.99 0.56 2.78; H7 -3.01 0.82 2.49; C8 -1.50 -0.76 2.97; H9 -2.06 -1.68 2.84; C10 -0.12 -0.67 3.32; H11 0.54 -1.50 3.57; H12 2.42 -0.34 1.77; Zr(s) 0.07 -0.14 -1.45; Al(s) 2.58 -0.65 0.17; Al(s) 0.57 -2.68 -0.01; Al(s) -2.56 0.40 -0.35; Al(s) -0.50 2.50 -0.35"}}, "run_times": ["a search for a fragment's poses with the learned potential PET-MAD (96 atoms): 1,144 s on 16 vCPUs (AMD EPYC).", "a search for a step's saddles with the learned potential PET-MAD (96 atoms): 1,275 s on 16 vCPUs (AMD EPYC).", "rev-vdW-DF2 search for a saddle and its ends in our DFT code, with the learned potential PET-MAD choosing the steps, 2 runs (96 atoms): 187 to 603 s each on 16 vCPUs (AMD EPYC).", "rev-vdW-DF2 relaxation of a slab in our DFT code (84 atoms): 34 s on 16 vCPUs (Intel Xeon).", "rev-vdW-DF2 single point on a slab in our DFT code, with a search for lower electronic states, 3 runs (84 to 96 atoms): 63 to 272 s each on 16 vCPUs (AMD EPYC, Intel Xeon).", "r²SCAN+rVV10 single point on a slab in our DFT code, with a search for lower electronic states, 2 runs (84 to 96 atoms): 99 to 413 s each on 16 vCPUs (AMD EPYC, Intel Xeon).", "optB88-vdW single point on a slab in our DFT code, with a search for lower electronic states, 2 runs (84 to 96 atoms): 56 to 65 s each on 16 vCPUs (AMD EPYC, Intel Xeon).", "RPBE single point on a slab in our DFT code, with a search for lower electronic states, 2 runs (84 to 96 atoms): 31 to 68 s each on 16 vCPUs (AMD EPYC).", "searches for saddles and their ends with a learned potential, and not DFT (96 atoms): 12 s on one shared H100.", "rev-vdW-DF2 force constants of an adsorbate by finite differences in our DFT code, 2 runs (96 atoms): 624 to 759 s each on 16 vCPUs (Intel Xeon)."]}